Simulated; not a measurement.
{"formula": "Cs2CrS4", "space_group": "Pnma", "property": "relaxed structure and formation energy", "method": {"name": "r²SCAN+rVV10", "program": "dft"}, "notes": ["A learned potential took the relaxation's first steps, and DFT finished it. No distortion of lower symmetry was looked for, except any that an order of spins or orbitals brings, so the crystal may be unstable against one.", "The hull is built from a list of measured and predicted phases of these elements, in the same method. Most of those were relaxed by a learned potential and then loosely by DFT, which in a few left the potential's cell as it was.", "In our tests the cohesive energies of 22 transition metals missed by 0.4 eV per atom on average, and a compound carries its elements' errors in proportion.", "A label such as Cs1 counts that element's sites, in the structure's order.", "The formation energy is relative to bcc Cs, antiferromagnetic bcc Cr and orthorhombic S₈.", "Our list of phases has no other structure of this formula, so none was compared.", "The gap in r²SCAN+rVV10 is typically 20 to 30% too narrow, by our tests."], "structure": {"cell": {"a": 9.84, "b": 7.084, "c": 12.351}, "sites": [["Cs", "4c", 0.0362, 0.25, 0.1667], ["Cs", "4c", 0.3419, 0.25, 0.9016], ["Cr", "4c", 0.2504, 0.25, 0.5841], ["S", "4c", 0.2061, 0.25, 0.4207], ["S", "4c", 0.459, 0.25, 0.6089], ["S", "8d", 0.1658, 0.0135, 0.6545]], "relaxed_in": "r²SCAN+rVV10", "before_relaxation": {"source": "a calculated one from the Alexandria database", "space_group": "Pnma", "cell": {"a": 10.233, "b": 7.214, "c": 12.748}, "sites": [["Cs", "4c", 0.0317, 0.25, 0.1678], ["Cs", "4c", 0.3501, 0.25, 0.9011], ["Cr", "4c", 0.254, 0.25, 0.5815], ["S", "4c", 0.21, 0.25, 0.4217], ["S", "4c", 0.456, 0.25, 0.6048], ["S", "8d", 0.1727, 0.0154, 0.6506]]}}, "values": {"formation_energy_eV_per_atom": -1.051, "energy_above_hull_meV_per_atom": 61, "cohesive_energy_eV_per_atom": 3.57, "band_gap_eV": 1.13, "gap_is_direct": true, "least_direct_gap_eV": 1.13, "density_g_per_cm3": 3.44, "volume_Å3_per_atom": 30.75, "magnetic_order": "none", "dimensions_of_bonding": 3, "is_polar": false, "nearest_neighbours_Å": {"Cr–S": 2.06, "Cs–S": 3.42}, "neighbours": {"Cs1": "9 S at 3.42 to 3.61 Å", "Cs2": "11 S at 3.58 to 4.20 Å and 2 Cr at 4.02 Å", "Cr": "4 S (2 at 2.06 and 2 at 2.07 Å) [CrS₄ tetrahedron]", "S1": "1 Cr at 2.07 Å and 5 Cs (4 at 3.42 to 3.58 and 1 at 4.20 Å)", "S2": "1 Cr at 2.07 Å and 5 Cs at 3.49 to 3.79 Å", "S3": "1 Cr at 2.06 Å and 5 Cs at 3.48 to 3.89 Å"}, "lowest_mixture_of_other_formulas": [{"formula": "Cs2S3", "space_group": "Cmc2_1", "share_of_atoms": 0.5, "formation_energy_eV_per_atom": -1.021, "structure_is_from": "the Materials Project"}, {"formula": "CsCr3S5", "space_group": "C2/m", "share_of_atoms": 0.386, "formation_energy_eV_per_atom": -1.2, "structure_is_by_analogy": true}, {"formula": "Cs3CrS4", "space_group": "Pnma", "share_of_atoms": 0.114, "formation_energy_eV_per_atom": -1.216, "structure_is_from": "Alexandria"}], "energy_above_that_mixture_meV_per_atom": 61}, "notes_on_the_results": {"notes": ["No moments survive from a start with parallel spins.", "The band gap is direct, at Γ. The valence bands are as high at a point near k = (0.17, 0, 0), to within 0.01 eV. Here k is in the reciprocal axes of the conventional cell."], "on_the_method": {"known_error": "On compounds with a large volume per atom in our tests, it missed measured formation enthalpies by 0.06 eV per atom and volumes by 1.7% on average. Its competing phases and elements may have used any of our builds. Put on one zero, their energies agreed within 0.13 meV per atom in nine of ten, but about one magnetic run in fifty ended in another state."}}, "run_times": {"relaxation_and_ground_state": ["The learned potential PET-OMat, first guess at the structure, which DFT may not use (28 atoms): 7 s on 4 vCPUs (Intel Xeon).", "r²SCAN+rVV10 single point, 2 runs (28 atoms): 19 s (12 k-points, spin-polarised) and 21 s (54 k-points) on 16 vCPUs (Intel Xeon).", "r²SCAN+rVV10 relaxation (28 atoms, 12 k-points, 5 steps): 23 s on 16 vCPUs (Intel Xeon).", "r²SCAN+rVV10 single point with band energies, 2 runs (28 atoms, 12 k-points): 11 s (bands at 4 k-points) and 33 s (bands at 47 k-points) on 16 vCPUs (Intel Xeon).", "Together these used 29 vCPU-minutes."]}}